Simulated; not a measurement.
{"material": "amorphous Ta₂O₅ on GaP", "family": "amorphous insulators on silicon, germanium and other cubic channels", "design": {"channel": "GaP", "host": "Ta", "guest": null, "share": 0.1, "nitrogen": 0}, "what": "one periodic stack of amorphous Ta₂O₅ and GaP(001), with two interfaces", "formula": "Ga48Ta32O92P40", "method": "A stack is periodic, with two abrupt interfaces on GaP(001), and has no native oxide, interlayer, hydrogen or fixed charge. Both of the channel's faces end in Ga. The insulator has just enough extra anions to take the electrons of the faces' cut bonds. The insulator was melted and quenched between the faces by the learned potential PET-MAD, with every mass set to 25 u, under restraints that keep the channel whole, its back bonds free of anions, the anions apart and the film unpolarised. Then r²SCAN relaxed it for up to about eight steps at one k-point, with the channel's inner planes held, and lined up the two sides by the potentials at their atoms. The insulator's edges are medians over 6 cells of the glass alone, which PET-MAD quenched and r²SCAN relaxed. They are from PBE0 with 1/ε∞ of exact exchange, in one snapshot of PET-MAD's zero-point and 300 K vibrations. The channel's edges are HSE06's at r²SCAN's lattice, with the valence edge raised as spin–orbit coupling raises r²SCAN's. The code is our DFT code, but for the channel's lattice and spin–orbit shift and the glass's ε∞, which are VASP's.", "check_against_measurements": {"summary": "This method failed its check, against internal photoemission from one group on 12 channels and photoemission from seven groups on silicon. Between channels, a change in the insulator's conduction edge over the channel's valence edge was 0.68 eV off (root mean square), where 0.5 was allowed and predicting no change gives 0.70. A change of insulator was 0.69 eV off for electrons, against 0.64, and 0.87 for holes, against 0.92. Without silica, both were about twice as far off as predicting no change. Against internal photoemission, the conduction edges of insulators other than silica lay 0.5 eV too low on silicon, on average, and 0.5 eV too high on germanium. Barriers for holes were 0.7 eV too high on average, and Al₂O₃'s and HfO₂'s on silicon 0.9 to 2.3 eV too high. Nine of the alloy channels weren't compared, SiGe among them. The channel's gap, which the barrier for electrons subtracts, is unchecked, as are the density, the permittivity and the bonds.", "properties": {}}, "caveats": ["The potential feels no long-range field, and it sets where the ions near the interface end up, and so the interface's dipole. Melting eight pairs again in r²SCAN moved their mean barriers by up to 0.7 eV, and the standard errors leave that out.", "A stack has a gap if r²SCAN gives it over 0.3 eV at its one k-point. The others are averaged in, and the mean is unsound if they are the majority.", "By our own rule, a cell is partly crystallised if its cations' strongest Bragg peak is over half a perfect crystal's. Glassy ones have 0.15 to 0.4 of it, and some lie between.", "The hybrid's gaps of these glasses can miss those of real films by about 2 eV either way. Silica's is 9.9 eV against a measured 8.9 (Afanas'ev and Stesmans, 2000)."], "this_stack": {"electron_barrier_ev": 1.249, "hole_barrier_ev": 2.194, "r2scan_gap_at_one_k_point_ev": 2.058}, "mean_of_all_stacks": {"electron_barrier_ev": 0.711, "hole_barrier_ev": 2.731, "percent_with_a_gap": 100.0}, "partly_crystallised": false, "strongest_bragg_peak_of_the_cations": 0.362, "mean_atom_of_the_channel_faces": {"bonds_to_insulator_anions": 2.0, "bonds_to_insulator_cations": 0.0, "bonds_along_the_face": 0.0, "share_with_under_four_bonds": 0.062}, "largest_force_left_ev_angstrom": 0.037, "quench_ps": 13.8, "structure_from_learned_potential": {"lattice_angstrom": [[10.9, 0.0, 0.0], [0.0, 10.9, 0.0], [0.0, 0.0, 32.726]], "sites_fractional": [["Ga", 0.0493, 0.0332, 0.4205], ["Ga", 0.2426, 0.2573, 0.4176], ["Ga", 0.0293, 0.5194, 0.416], ["Ga", 0.2292, 0.7574, 0.4079], ["Ga", 0.5377, 0.0213, 0.4199], ["Ga", 0.7211, 0.2322, 0.4045], ["Ga", 0.433, 0.4971, 0.4255], ["Ga", 0.7325, 0.7257, 0.4216], ["P", 0.1273, 0.3797, 0.3724], ["P", 0.3806, 0.1261, 0.3797], ["P", 0.1202, 0.8934, 0.3701], ["P", 0.3658, 0.6281, 0.3729], ["P", 0.606, 0.3925, 0.3802], ["P", 0.8851, 0.1263, 0.3775], ["P", 0.637, 0.8754, 0.3768], ["P", 0.8672, 0.6139, 0.3779], ["Ga", 1.0, 0.2527, 0.3332], ["Ga", 0.2593, 0.0087, 0.3331], ["Ga", 0.9929, 0.7489, 0.3346], ["Ga", 0.2499, 0.5001, 0.3308], ["Ga", 0.4971, 0.2514, 0.3355], ["Ga", 0.7563, 1.0, 0.334], ["Ga", 0.5054, 0.7547, 0.3344], ["Ga", 0.7439, 0.4973, 0.3342], ["P", 0.125, 0.125, 0.2914], ["P", 0.375, 0.375, 0.2914], ["P", 0.125, 0.625, 0.2914], ["P", 0.375, 0.875, 0.2914], ["P", 0.625, 0.125, 0.2914], ["P", 0.875, 0.375, 0.2914], ["P", 0.625, 0.625, 0.2914], ["P", 0.875, 0.875, 0.2914], ["Ga", 0.0, 0.0, 0.2498], ["Ga", 0.25, 0.25, 0.2498], ["Ga", 0.0, 0.5, 0.2498], ["Ga", 0.25, 0.75, 0.2498], ["Ga", 0.5, 0.0, 0.2498], ["Ga", 0.75, 0.25, 0.2498], ["Ga", 0.5, 0.5, 0.2498], ["Ga", 0.75, 0.75, 0.2498], ["P", 0.125, 0.375, 0.2082], ["P", 0.375, 0.125, 0.2082], ["P", 0.125, 0.875, 0.2082], ["P", 0.375, 0.625, 0.2082], ["P", 0.625, 0.375, 0.2082], ["P", 0.875, 0.125, 0.2082], ["P", 0.625, 0.875, 0.2082], ["P", 0.875, 0.625, 0.2082], ["Ga", 0.0, 0.25, 0.1665], ["Ga", 0.25, 0.0, 0.1665], ["Ga", 0.0, 0.75, 0.1665], ["Ga", 0.25, 0.5, 0.1665], ["Ga", 0.5, 0.25, 0.1665], ["Ga", 0.75, 0.0, 0.1665], ["Ga", 0.5, 0.75, 0.1665], ["Ga", 0.75, 0.5, 0.1665], ["P", 0.125, 0.125, 0.1249], ["P", 0.375, 0.375, 0.1249], ["P", 0.125, 0.625, 0.1249], ["P", 0.375, 0.875, 0.1249], ["P", 0.625, 0.125, 0.1249], ["P", 0.875, 0.375, 0.1249], ["P", 0.625, 0.625, 0.1249], ["P", 0.875, 0.875, 0.1249], ["Ga", 0.0032, 0.9974, 0.0811], ["Ga", 0.2513, 0.2466, 0.0824], ["Ga", 0.012, 0.4894, 0.0851], ["Ga", 0.252, 0.7474, 0.0825], ["Ga", 0.5016, 0.9984, 0.0839], ["Ga", 0.7541, 0.2443, 0.0833], ["Ga", 0.5018, 0.4985, 0.0834], ["Ga", 0.7566, 0.7457, 0.0841], ["P", 0.1339, 0.373, 0.0382], ["P", 0.3734, 0.1185, 0.042], ["P", 0.1331, 0.8746, 0.0394], ["P", 0.3732, 0.6149, 0.0402], ["P", 0.6269, 0.3701, 0.0439], ["P", 0.8753, 0.121, 0.0375], ["P", 0.6318, 0.8739, 0.0434], ["P", 0.8888, 0.6155, 0.0478], ["Ga", 0.9878, 0.267, 0.0], ["Ga", 0.2746, 0.9807, 0.9967], ["Ga", 0.0188, 0.7252, 0.0053], ["Ga", 0.2544, 0.4967, 0.9918], ["Ga", 0.4936, 0.2517, 0.0039], ["Ga", 0.7211, 0.0176, 0.999], ["Ga", 0.4908, 0.7596, 0.0075], ["Ga", 0.7739, 0.4828, 0.0094], ["Ta", 0.4026, 0.3897, 0.9131], ["Ta", 0.9884, 0.3446, 0.8103], ["O", 0.1878, 0.6172, 0.8562], ["O", 0.8687, 0.3145, 0.6645], ["O", 0.0519, 0.0388, 0.8632], ["O", 0.3517, 0.9262, 0.5979], ["O", 0.871, 0.7482, 0.6234], ["O", 0.784, 0.9698, 0.657], ["O", 0.7852, 0.7237, 0.9038], ["O", 0.111, 0.2958, 0.7112], ["Ta", 0.7105, 0.1569, 0.8104], ["Ta", 0.6246, 0.1177, 0.918], ["O", 0.0809, 0.6874, 0.7639], ["O", 0.8776, 0.3832, 0.9784], ["O", 0.2909, 0.244, 0.6497], ["O", 0.3942, 0.6747, 0.607], ["O", 0.8304, 0.0427, 0.8035], ["O", 0.3668, 0.384, 0.8575], ["O", 0.3147, 0.8157, 0.4513], ["Ta", 0.6525, 0.033, 0.6177], ["O", 0.6182, 0.8311, 0.8055], ["Ta", 0.7766, 0.4363, 0.686], ["O", 0.9529, 0.2969, 0.8652], ["O", 0.4005, 0.4321, 0.6985], ["O", 0.3995, 0.4276, 0.6163], ["O", 0.3571, 0.1246, 0.8128], ["Ta", 0.7375, 0.7687, 0.8425], ["O", 0.4377, 0.9551, 0.7451], ["O", 0.8892, 0.8053, 0.9799], ["O", 0.7926, 0.1267, 0.6023], ["Ta", 0.8865, 0.3577, 0.916], ["O", 0.026, 0.9226, 0.4638], ["O", 0.1145, 0.8319, 0.8266], ["O", 0.8416, 0.9046, 0.8673], ["O", 0.494, 0.9922, 0.9111], ["O", 0.6315, 0.8208, 0.7169], ["Ta", 0.2086, 0.6965, 0.8049], ["O", 0.5435, 0.4673, 0.7916], ["O", 0.7142, 0.5975, 0.8414], ["O", 0.1324, 0.6319, 0.9756], ["Ta", 0.1111, 0.1169, 0.9126], ["O", 0.5099, 0.2488, 0.9153], ["O", 0.5938, 0.9659, 0.5701], ["O", 0.2377, 0.1064, 0.737], ["O", 0.8492, 0.7305, 0.4644], ["O", 0.1505, 0.6699, 0.5056], ["O", 0.5868, 0.6752, 0.4467], ["O", 0.1659, 0.4717, 0.6388], ["Ta", 0.4644, 0.7716, 0.4756], ["O", 0.4654, 0.2053, 0.7073], ["O", 0.5159, 0.5104, 0.9087], ["O", 0.918, 0.5325, 0.7102], ["Ta", 0.0646, 0.1408, 0.7435], ["O", 0.5444, 0.1567, 0.6328], ["O", 0.1431, 0.4086, 0.8191], ["O", 0.76, 0.4659, 0.9066], ["O", 0.1401, 0.1518, 0.4426], ["O", 0.7014, 0.5829, 0.9731], ["Ta", 0.6598, 0.6109, 0.9197], ["Ta", 0.4735, 0.829, 0.589], ["O", 0.5292, 0.9242, 0.4657], ["O", 0.5686, 0.7539, 0.8818], ["Ta", 0.9158, 0.6567, 0.749], ["O", 0.2519, 0.48, 0.5477], ["O", 0.0133, 0.502, 0.911], ["O", 0.7246, 0.3958, 0.7391], ["Ta", 0.4675, 0.3063, 0.6591], ["O", 0.2639, 0.4955, 0.933], ["O", 0.5971, 0.8514, 0.6355], ["O", 0.2241, 0.0513, 0.9485], ["O", 0.1373, 0.6832, 0.6015], ["O", 0.9816, 0.0867, 0.6943], ["O", 0.3783, 0.5891, 0.4734], ["O", 0.603, 0.1358, 0.98], ["O", 0.6471, 0.1046, 0.8598], ["O", 0.314, 0.3877, 0.4483], ["Ta", 0.4098, 0.4826, 0.7524], ["Ta", 0.738, 0.7816, 0.6728], ["O", 0.0311, 0.7653, 0.9121], ["Ta", 0.9783, 0.9368, 0.8223], ["Ta", 0.714, 0.4825, 0.7915], ["Ta", 0.1334, 0.6244, 0.9118], ["O", 0.0308, 0.9876, 0.77], ["O", 0.3949, 0.8743, 0.9783], ["Ta", 0.4474, 0.826, 0.9182], ["O", 0.2216, 0.2177, 0.8825], ["O", 0.3887, 0.3565, 0.9754], ["Ta", 0.0076, 0.7915, 0.5955], ["O", 0.9127, 0.4966, 0.794], ["O", 0.5839, 0.141, 0.7748], ["O", 0.9691, 0.7944, 0.5394], ["O", 0.8774, 0.7779, 0.8059], ["O", 0.0774, 0.4602, 0.4678], ["O", 0.4682, 0.7688, 0.5325], ["O", 0.7748, 0.2203, 0.9199], ["Ta", 0.5111, 0.8052, 0.7601], ["O", 0.7346, 0.9742, 0.9436], ["O", 0.0324, 0.2471, 0.944], ["Ta", 0.1396, 0.3088, 0.6563], ["Ta", 0.8916, 0.8706, 0.9273], ["O", 0.9331, 0.2465, 0.7649], ["Ta", 0.9264, 0.0887, 0.6396], ["Ta", 0.2673, 0.2696, 0.8253], ["O", 0.984, 0.0085, 0.9379], ["Ta", 0.0064, 0.7667, 0.4815], ["O", 0.3575, 0.7774, 0.7959], ["O", 0.0141, 0.9566, 0.6152], ["O", 0.6214, 0.3832, 0.6614], ["O", 0.759, 0.3235, 0.8186], ["O", 0.476, 0.6468, 0.7405], ["O", 0.5378, 0.7171, 0.9546], ["Ta", 0.2217, 0.5214, 0.4925], ["O", 0.2967, 0.7603, 0.909], ["O", 0.7224, 0.6124, 0.6692], ["O", 0.2727, 0.5553, 0.7736], ["O", 0.8761, 0.78, 0.7106], ["Ta", 0.2836, 0.5442, 0.6018], ["O", 0.3551, 0.317, 0.7733], ["O", 0.0465, 0.2054, 0.6216], ["O", 0.6378, 0.141, 0.4389], ["Ta", 0.4034, 0.1255, 0.7544], ["O", 0.7417, 0.63, 0.7626], ["O", 0.0876, 0.6809, 0.4315], ["O", 0.1171, 0.1987, 0.8016]]}, "structure_after_r2scan": {"lattice_angstrom": [[10.9, 0.0, 0.0], [0.0, 10.9, 0.0], [0.0, 0.0, 32.726]], "sites_fractional": [["Ga", 0.0481, 0.0324, 0.4201], ["Ga", 0.243, 0.2565, 0.4167], ["Ga", 0.029, 0.5194, 0.4143], ["Ga", 0.2304, 0.756, 0.4069], ["Ga", 0.5377, 0.0194, 0.4201], ["Ga", 0.7198, 0.2319, 0.4052], ["Ga", 0.4365, 0.4959, 0.4247], ["Ga", 0.7315, 0.7246, 0.4205], ["P", 0.1272, 0.379, 0.3715], ["P", 0.3808, 0.1244, 0.3798], ["P", 0.12, 0.8934, 0.3698], ["P", 0.3663, 0.6265, 0.3724], ["P", 0.6063, 0.3918, 0.3799], ["P", 0.8836, 0.1263, 0.3778], ["P", 0.6368, 0.8756, 0.3764], ["P", 0.8666, 0.6141, 0.3767], ["Ga", 0.9991, 0.2514, 0.3329], ["Ga", 0.2592, 0.0088, 0.3329], ["Ga", 0.9935, 0.749, 0.3344], ["Ga", 0.2499, 0.5, 0.3304], ["Ga", 0.497, 0.2502, 0.3354], ["Ga", 0.7561, 0.0008, 0.3339], ["Ga", 0.5049, 0.7541, 0.3343], ["Ga", 0.7438, 0.4967, 0.3337], ["P", 0.125, 0.125, 0.2914], ["P", 0.375, 0.375, 0.2914], ["P", 0.125, 0.625, 0.2914], ["P", 0.375, 0.875, 0.2914], ["P", 0.625, 0.125, 0.2914], ["P", 0.875, 0.375, 0.2914], ["P", 0.625, 0.625, 0.2914], ["P", 0.875, 0.875, 0.2914], ["Ga", 0.0, 0.0, 0.2498], ["Ga", 0.25, 0.25, 0.2498], ["Ga", 0.0, 0.5, 0.2498], ["Ga", 0.25, 0.75, 0.2498], ["Ga", 0.5, 0.0, 0.2498], ["Ga", 0.75, 0.25, 0.2498], ["Ga", 0.5, 0.5, 0.2498], ["Ga", 0.75, 0.75, 0.2498], ["P", 0.125, 0.375, 0.2082], ["P", 0.375, 0.125, 0.2082], ["P", 0.125, 0.875, 0.2082], ["P", 0.375, 0.625, 0.2082], ["P", 0.625, 0.375, 0.2082], ["P", 0.875, 0.125, 0.2082], ["P", 0.625, 0.875, 0.2082], ["P", 0.875, 0.625, 0.2082], ["Ga", 0.0, 0.25, 0.1665], ["Ga", 0.25, 0.0, 0.1665], ["Ga", 0.0, 0.75, 0.1665], ["Ga", 0.25, 0.5, 0.1665], ["Ga", 0.5, 0.25, 0.1665], ["Ga", 0.75, 0.0, 0.1665], ["Ga", 0.5, 0.75, 0.1665], ["Ga", 0.75, 0.5, 0.1665], ["P", 0.125, 0.125, 0.1249], ["P", 0.375, 0.375, 0.1249], ["P", 0.125, 0.625, 0.1249], ["P", 0.375, 0.875, 0.1249], ["P", 0.625, 0.125, 0.1249], ["P", 0.875, 0.375, 0.1249], ["P", 0.625, 0.625, 0.1249], ["P", 0.875, 0.875, 0.1249], ["Ga", 0.0001, 0.9994, 0.0809], ["Ga", 0.2497, 0.2486, 0.0823], ["Ga", 0.0096, 0.4913, 0.085], ["Ga", 0.2496, 0.7495, 0.0822], ["Ga", 0.4994, 0.0001, 0.0834], ["Ga", 0.7519, 0.2457, 0.0831], ["Ga", 0.4995, 0.5, 0.0831], ["Ga", 0.7531, 0.7491, 0.0839], ["P", 0.1314, 0.3753, 0.0377], ["P", 0.37, 0.1203, 0.0412], ["P", 0.1295, 0.8769, 0.0388], ["P", 0.3698, 0.6175, 0.0395], ["P", 0.6228, 0.3695, 0.0436], ["P", 0.8699, 0.1216, 0.0366], ["P", 0.6291, 0.8774, 0.0421], ["P", 0.8847, 0.6178, 0.048], ["Ga", 0.9832, 0.269, 0.0002], ["Ga", 0.268, 0.9858, 0.9952], ["Ga", 0.0124, 0.7285, 0.005], ["Ga", 0.2458, 0.504, 0.9911], ["Ga", 0.4914, 0.2513, 0.0021], ["Ga", 0.7131, 0.0226, 0.9964], ["Ga", 0.4853, 0.7649, 0.0068], ["Ga", 0.7682, 0.4858, 0.0098], ["Ta", 0.3958, 0.3896, 0.9126], ["Ta", 0.9603, 0.3388, 0.8105], ["O", 0.1779, 0.6178, 0.8559], ["O", 0.8799, 0.3536, 0.6587], ["O", 0.0289, 0.0433, 0.8604], ["O", 0.3296, 0.9111, 0.5951], ["O", 0.8555, 0.7378, 0.6216], ["O", 0.7693, 0.9557, 0.6551], ["O", 0.776, 0.7184, 0.9036], ["O", 0.0693, 0.2973, 0.7149], ["Ta", 0.717, 0.1559, 0.8025], ["Ta", 0.6207, 0.1198, 0.9132], ["O", 0.0662, 0.6881, 0.7627], ["O", 0.8748, 0.3884, 0.9791], ["O", 0.2531, 0.2509, 0.6565], ["O", 0.3813, 0.6612, 0.6054], ["O", 0.7979, 0.0091, 0.8001], ["O", 0.3511, 0.3857, 0.8571], ["O", 0.3174, 0.816, 0.4498], ["Ta", 0.6332, 0.0261, 0.6176], ["O", 0.5999, 0.8209, 0.805], ["Ta", 0.7599, 0.4426, 0.6833], ["O", 0.9377, 0.2957, 0.866], ["O", 0.3887, 0.4317, 0.6982], ["O", 0.3785, 0.4114, 0.6163], ["O", 0.3267, 0.1248, 0.8125], ["Ta", 0.7217, 0.7633, 0.8426], ["O", 0.4238, 0.9563, 0.746], ["O", 0.8798, 0.8036, 0.9796], ["O", 0.7796, 0.116, 0.6035], ["Ta", 0.876, 0.3594, 0.9175], ["O", 0.0284, 0.9199, 0.4633], ["O", 0.0965, 0.8289, 0.8264], ["O", 0.8281, 0.899, 0.8673], ["O", 0.4913, 0.9948, 0.906], ["O", 0.6127, 0.8182, 0.7157], ["Ta", 0.1923, 0.6952, 0.8042], ["O", 0.5291, 0.4631, 0.7896], ["O", 0.7029, 0.5929, 0.84], ["O", 0.1255, 0.6357, 0.9751], ["Ta", 0.0952, 0.1156, 0.9116], ["O", 0.5043, 0.2502, 0.9115], ["O", 0.5744, 0.9624, 0.5699], ["O", 0.2179, 0.1021, 0.7365], ["O", 0.8511, 0.7266, 0.4619], ["O", 0.1536, 0.6684, 0.503], ["O", 0.5859, 0.6717, 0.4449], ["O", 0.1436, 0.4636, 0.6375], ["Ta", 0.4643, 0.7682, 0.4746], ["O", 0.4421, 0.2012, 0.7082], ["O", 0.5065, 0.512, 0.9072], ["O", 0.9, 0.5388, 0.7093], ["Ta", 0.049, 0.135, 0.7428], ["O", 0.522, 0.1469, 0.6332], ["O", 0.117, 0.4069, 0.8227], ["O", 0.7499, 0.4677, 0.9084], ["O", 0.1368, 0.1537, 0.4412], ["O", 0.6863, 0.584, 0.9749], ["Ta", 0.6479, 0.6115, 0.9211], ["Ta", 0.4556, 0.8188, 0.5882], ["O", 0.5324, 0.9198, 0.4653], ["O", 0.5599, 0.7527, 0.8817], ["Ta", 0.8997, 0.6569, 0.7492], ["O", 0.2433, 0.473, 0.5465], ["O", 0.0048, 0.5018, 0.9108], ["O", 0.7171, 0.3935, 0.7372], ["Ta", 0.4449, 0.2992, 0.6601], ["O", 0.2567, 0.4971, 0.9328], ["O", 0.577, 0.8467, 0.6348], ["O", 0.213, 0.0527, 0.9466], ["O", 0.1269, 0.6693, 0.5999], ["O", 0.9631, 0.0827, 0.6917], ["O", 0.378, 0.5876, 0.4718], ["O", 0.5949, 0.1363, 0.9768], ["O", 0.664, 0.1222, 0.8572], ["O", 0.3168, 0.3859, 0.4468], ["Ta", 0.3934, 0.4813, 0.7522], ["Ta", 0.7215, 0.7801, 0.6728], ["O", 0.0209, 0.764, 0.9114], ["Ta", 0.9593, 0.9317, 0.822], ["Ta", 0.6999, 0.4796, 0.7897], ["Ta", 0.1236, 0.6235, 0.9114], ["O", 0.011, 0.9845, 0.7695], ["O", 0.3908, 0.8814, 0.9769], ["Ta", 0.438, 0.8313, 0.9172], ["O", 0.202, 0.2155, 0.8799], ["O", 0.3865, 0.3553, 0.9735], ["Ta", 0.9944, 0.7734, 0.5937], ["O", 0.8993, 0.4938, 0.7905], ["O", 0.569, 0.1461, 0.7762], ["O", 0.9619, 0.7815, 0.5375], ["O", 0.8622, 0.7684, 0.806], ["O", 0.0791, 0.4594, 0.4657], ["O", 0.4626, 0.7625, 0.5317], ["O", 0.769, 0.2225, 0.9229], ["Ta", 0.494, 0.8031, 0.7599], ["O", 0.7258, 0.9731, 0.9414], ["O", 0.0244, 0.2468, 0.9439], ["Ta", 0.0962, 0.3096, 0.6584], ["Ta", 0.8798, 0.867, 0.9268], ["O", 0.8872, 0.2142, 0.7724], ["Ta", 0.9194, 0.0662, 0.6364], ["Ta", 0.2453, 0.28, 0.8254], ["O", 0.9734, 0.0057, 0.9367], ["Ta", 0.0071, 0.7633, 0.4799], ["O", 0.339, 0.7772, 0.7943], ["O", 0.011, 0.9375, 0.6131], ["O", 0.6058, 0.3679, 0.6621], ["O", 0.7512, 0.3299, 0.819], ["O", 0.456, 0.6462, 0.7399], ["O", 0.5285, 0.7212, 0.9538], ["Ta", 0.2224, 0.5175, 0.491], ["O", 0.2887, 0.7644, 0.9081], ["O", 0.7027, 0.609, 0.6672], ["O", 0.2551, 0.5513, 0.7741], ["O", 0.8574, 0.7799, 0.7098], ["Ta", 0.2661, 0.5329, 0.6011], ["O", 0.3369, 0.3166, 0.7733], ["O", 0.0256, 0.194, 0.6203], ["O", 0.6328, 0.1425, 0.4388], ["Ta", 0.386, 0.1239, 0.757], ["O", 0.7243, 0.6283, 0.761], ["O", 0.0874, 0.6797, 0.4293], ["O", 0.0942, 0.2103, 0.7961]]}, "definitions": "The barrier for holes is the channel's valence edge less the insulator's, and that for electrons is the insulator's conduction edge less the channel's. By our own rule, the glass's valence edge passes over one filled level for every 20 anions, which in oxides usually puts it 0.2 to 0.7 eV under the highest, and with nitrogen can put it further. Its conduction edge passes over up to as many empty levels that are spread over fewer than ten atoms.", "run_times": ["r²SCAN and HSE06 on the channel's crystal in our DFT code (8 atoms): 15 s on 16 vCPUs (AMD EPYC).", "melt, quench and vibrations of the glass with PET-MAD, 6 runs (98 atoms): 900 to 1,981 s each on 4 vCPUs (AMD EPYC, Intel Xeon).", "r²SCAN relaxation of the glass in our DFT code, 6 runs (98 atoms): 135 to 507 s each on 16 vCPUs (AMD EPYC, Intel Xeon).", "levels of the glass in our DFT code, once with HSE06 and twice with dielectric-dependent PBE0, 6 runs (98 atoms): 205 to 414 s each on 16 vCPUs (AMD EPYC).", "melt and quench of the insulator on the channel with PET-MAD, 10 runs (212 atoms): 488 to 17,994 s each on 16 vCPUs (AMD EPYC, Intel Xeon).", "r²SCAN relaxation of the stack in our DFT code, 10 runs (212 atoms): 161 to 490 s each on 16 vCPUs (AMD EPYC, Intel Xeon)."]}